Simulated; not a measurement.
{"material": "amorphous SiO₂/largely crystalline HfO₂ with an oxide layer of 50% Tm and 50% Zr", "family": "dipole layers between amorphous silica and largely crystalline hafnia", "design": {"dopant": "Tm", "codopant": "Zr", "share": 50}, "added_cations_1e14_per_cm2": {"Tm": 3.63, "Zr": 3.63}, "method": "Learned potentials made this structure. NEP89 quenched the two films, and PET-MAD relaxed them, and then, with every mass set to 25 u, melted the middle of the stack at 5000 K, held it at 3200 K for 4.5 ps, cooled it to 1400 K in 9 ps and then to 100 K, and relaxed it. r²SCAN in our DFT code at 500 eV (PAW, Γ point, dipole correction) then relaxed it for up to 12 steps, towards 0.12 eV/Å. Atoms tagged 0 stayed where the potentials put them, and those tagged 2 moved as one body. The undoped stacks' and crystalline oxides' values were calculated beforehand in our DFT code, with the same PAW files. A threshold shift is the vacuum step of a blank, which is the same stack with a layer of HfO₂, less this stack's. The learned potential is poor for open 4f shells, so it melted Lu in place of Tm, and only the DFT relaxation tells the two apart. There Tm is trivalent, with its 4f electrons held in the core, so their levels are left out of the gap.", "check_against_measurements": "This method missed its check: for six elements, differences between mean shifts were 0.32 V off, where 0.25 was allowed and predicting no change gives 0.44. That supports a large change's direction, and not its size. The other quantities are unchecked. No measured shift was compared for Tm. No measured shift was compared for Zr.", "limits": "There is no silicon channel, gate metal or fixed charge, and the layer was put at the interface by hand. The potentials have no explicit long-range electrostatics. PET-MAD's energies favour large dipoles more than r²SCAN's do, so it probably exaggerates differences between layers. The slab's free faces can set its gap. The melt's height is fixed by an assumed volume for each oxide, which the added thickness mostly repeats.", "note": "This is one small glass. Its step scatters from glass to glass by 0.6 to 1.2 V, depending on the layer, so only the mean of many is a prediction. A state's shares are as our DFT code divides it among the atoms, and another division would give other shares.", "caution": "Some of these results are doubtful; see the notes after them.", "zero_of_the_shifts": "The blank only adds HfO₂ to HfO₂, which should shift nothing, yet its vacuum step lies 0.26 ± 0.05 V from that of the stack with no layer, for an unknown cause. So the zero of these shifts is unsure by about that much, and those from the blank were mostly more negative than the measured ones. This layer's mean shift is negative from the blank and positive from the stack with no layer, so the calculation doesn't show which way it moves a threshold.", "threshold_shift_of_all_cells_V": {"mean": -0.135, "standard_error": 0.071, "cells": 128, "mean_from_the_stack_with_no_layer": 0.13}, "r2SCAN": {"vacuum_step_hafnia_less_silica_eV": -1.098, "slab_gap_eV": 4.121, "highest_filled_state_shares": {"Si": 0.0, "O": 0.94, "Hf": 0.04, "Tm": 0.01, "Zr": 0.01}, "lowest_empty_state_shares": {"Si": 0.0, "O": 0.39, "Hf": 0.6, "Tm": 0.0, "Zr": 0.0}, "threshold_shift_V": -0.375, "largest_force_left_eV_per_angstrom": 0.115, "dopants": {"Tm": {"effective_coordination_number": 4.91, "oxygen_bond_angstrom": 2.199, "share_of_its_oxygens_on_Si": 0.42, "share_of_its_oxygens_on_Hf": 0.47}, "Zr": {"effective_coordination_number": 4.81, "oxygen_bond_angstrom": 2.049, "share_of_its_oxygens_on_Si": 0.28, "share_of_its_oxygens_on_Hf": 0.67}}, "Si_O_Si_bridges": 42, "oxygens_on_one_Si": 12, "O_O_bonds": 0}, "structure_from_the_learned_potentials": {"cell_angstrom": [10.5, 10.5, 29.0], "elements": "Si Si O O O O O Si O O Si O O O Si O O O Si O O Si Si O O O O Si O O O O Si O Si O Si O Si O O O O O Si O Si Si Si O O Si Si O O O O O O Si O O O O O Si O Si Si O Si O O O O Hf O Hf Hf Hf O O O O O O Hf Hf Hf O O O Hf Hf Hf O O O O O Hf O O O O Hf Hf O O Hf O Hf O O O Hf Hf O O O Hf Hf O O Hf O Hf Hf O Hf O Hf O O O O O O O O O O O O O Tm Zr O Zr Zr Tm Zr O O O Tm O O O O O O O O O Tm", "tags": "0001110101000000110010010001101100011110110111111000000001011011000101102221221221121121121221121121222211112222121212121211112221221111111122221111111111111111111111", "positions_angstrom": [[7.484, 8.54, 6.101], [7.099, 0.85, 6.089], [1.597, 6.34, 5.758], [6.198, 8.601, 11.164], [8.248, 2.16, 13.413], [9.03, 7.948, 10.648], [4.735, 9.194, 8.767], [1.569, 9.396, 12.469], [6.748, 2.186, 5.223], [0.332, 9.722, 11.47], [2.865, 2.581, 6.226], [6.34, 3.605, 7.333], [8.898, 7.745, 6.147], [1.711, 3.65, 5.789], [1.023, 4.974, 6.4], [5.766, 0.5, 6.989], [5.812, 4.778, 12.096], [0.507, 2.294, 13.567], [5.43, 6.338, 5.864], [4.28, 2.982, 5.586], [8.181, 10.324, 11.472], [6.027, 9.98, 8.239], [9.657, 0.68, 7.919], [9.815, 2.464, 11.243], [5.428, 6.012, 7.479], [2.886, 7.628, 7.715], [1.308, 4.886, 8.002], [4.984, 4.953, 10.745], [1.417, 6.259, 10.293], [9.919, 5.189, 6.208], [6.587, 0.234, 9.538], [2.209, 5.378, 13.662], [6.574, 5.019, 8.116], [10.076, 2.051, 8.714], [5.82, 3.424, 5.792], [1.615, 3.058, 10.042], [6.574, 10.162, 11.083], [5.453, 0.564, 11.9], [2.633, 7.124, 10.886], [6.456, 7.503, 5.435], [3.591, 1.343, 10.189], [9.977, 4.606, 9.696], [7.07, 8.876, 7.649], [4.022, 6.294, 10.857], [9.649, 2.847, 12.819], [6.342, 5.241, 9.728], [7.003, 7.808, 14.462], [3.874, 1.048, 11.788], [9.4, 9.515, 10.669], [3.097, 2.569, 7.825], [2.08, 8.963, 5.629], [1.762, 10.338, 6.46], [2.645, 7.499, 6.111], [8.332, 1.097, 7.109], [2.472, 10.2, 7.903], [7.482, 9.965, 5.289], [10.321, 6.966, 8.159], [2.653, 8.537, 10.092], [4.007, 6.961, 5.421], [0.483, 5.756, 9.096], [3.54, 2.369, 12.661], [2.395, 1.121, 5.705], [9.535, 10.086, 9.125], [4.138, 3.852, 9.939], [0.201, 0.15, 6.789], [9.241, 6.435, 7.038], [7.943, 5.784, 7.729], [10.49, 3.039, 9.91], [3.154, 8.936, 8.637], [2.195, 7.773, 12.34], [3.084, 2.698, 9.452], [5.884, 4.93, 5.137], [5.482, 4.244, 21.847], [5.484, 7.745, 21.84], [8.009, 0.751, 22.041], [9.009, 7.453, 20.052], [8.007, 7.749, 22.038], [4.225, 0.744, 23.424], [2.685, 1.636, 19.364], [9.475, 4.247, 23.436], [2.755, 7.741, 22.031], [1.161, 9.154, 14.0], [6.003, 6.617, 17.777], [0.235, 0.757, 21.843], [8.533, 4.441, 18.415], [0.904, 4.618, 18.32], [4.227, 4.242, 23.43], [4.438, 7.273, 16.571], [10.484, 0.339, 19.399], [5.515, 2.496, 23.804], [7.455, 6.758, 13.288], [0.231, 4.245, 21.853], [9.476, 7.748, 23.425], [7.749, 5.877, 17.209], [5.132, 3.878, 19.644], [3.076, 2.49, 23.859], [1.257, 2.617, 20.278], [2.936, 0.921, 15.934], [0.267, 9.499, 23.787], [1.288, 1.334, 17.876], [1.644, 9.495, 22.32], [0.233, 7.743, 21.842], [2.759, 0.748, 22.034], [3.077, 9.492, 23.845], [10.181, 5.959, 20.22], [10.206, 4.025, 19.688], [4.515, 2.037, 16.518], [4.382, 5.744, 19.806], [8.326, 6.003, 23.858], [9.479, 0.748, 23.428], [5.486, 0.755, 21.845], [1.64, 2.495, 22.333], [0.377, 7.039, 15.596], [5.515, 9.496, 23.792], [3.433, 3.252, 18.156], [6.892, 5.997, 22.329], [2.245, 4.347, 16.98], [8.007, 4.248, 22.05], [3.072, 8.514, 15.749], [3.077, 5.997, 23.856], [5.392, 7.437, 19.667], [6.894, 9.499, 22.328], [3.762, 3.542, 15.435], [0.413, 9.526, 17.644], [5.858, 0.734, 19.647], [9.442, 10.138, 15.359], [4.224, 7.742, 23.419], [1.639, 5.992, 22.332], [8.328, 9.498, 23.856], [1.962, 7.252, 14.534], [0.266, 5.999, 23.804], [6.891, 2.498, 22.335], [1.903, 10.246, 19.856], [9.277, 4.409, 12.954], [5.9, 3.248, 17.841], [6.757, 2.557, 20.2], [7.15, 6.427, 20.163], [8.992, 7.357, 18.035], [7.983, 7.488, 15.753], [6.333, 9.346, 20.183], [8.328, 2.497, 23.863], [5.515, 5.996, 23.796], [0.267, 2.494, 23.807], [2.756, 4.244, 22.047], [6.2, 1.463, 15.648], [7.337, 4.506, 13.676], [2.354, 3.458, 13.919], [7.414, 4.678, 15.737], [7.879, 2.488, 17.765], [7.804, 0.707, 14.761], [0.508, 1.328, 15.802], [9.77, 8.442, 16.395], [2.947, 6.055, 16.253], [9.364, 9.398, 20.018], [7.201, 0.686, 18.244], [7.346, 6.947, 11.192], [4.127, 8.344, 18.279], [8.948, 1.972, 16.166], [9.423, 2.092, 19.164], [4.237, 2.313, 20.383], [2.824, 10.384, 12.25], [7.077, 9.39, 14.162], [4.282, 0.664, 18.281], [1.175, 3.387, 15.688], [5.522, 7.348, 14.942], [2.623, 9.828, 17.412]]}, "structure_after_r2SCAN": {"cell_angstrom": [10.5, 10.5, 29.0], "elements": "Si Si O O O O O Si O O Si O O O Si O O O Si O O Si Si O O O O Si O O O O Si O Si O Si O Si O O O O O Si O Si Si Si O O Si Si O O O O O O Si O O O O O Si O Si Si O Si O O O O Hf O Hf Hf Hf O O O O O O Hf Hf Hf O O O Hf Hf Hf O O O O O Hf O O O O Hf Hf O O Hf O Hf O O O Hf Hf O O O Hf Hf O O Hf O Hf Hf O Hf O Hf O O O O O O O O O O O O O Tm Zr O Zr Zr Tm Zr O O O Tm O O O O O O O O O Tm", "tags": "0001110101000000110010010001101100011110110111111000000001011011000101102221221221121121121221121121222211112222121212121211112221221111111122221111111111111111111111", "positions_angstrom": [[7.484, 8.54, 6.101], [7.099, 0.85, 6.089], [1.597, 6.34, 5.758], [6.239, 8.574, 11.072], [8.153, 2.143, 13.322], [9.053, 7.952, 10.638], [4.735, 9.194, 8.767], [1.545, 9.375, 12.459], [6.748, 2.186, 5.223], [0.342, 9.737, 11.433], [2.865, 2.581, 6.226], [6.34, 3.605, 7.333], [8.898, 7.745, 6.147], [1.711, 3.65, 5.789], [1.023, 4.974, 6.4], [5.766, 0.5, 6.989], [5.784, 4.707, 12.084], [0.416, 2.189, 13.504], [5.43, 6.338, 5.864], [4.28, 2.982, 5.586], [8.18, 10.321, 11.455], [6.027, 9.98, 8.239], [9.657, 0.68, 7.919], [9.757, 2.471, 11.2], [5.428, 6.012, 7.479], [2.886, 7.628, 7.715], [1.308, 4.886, 8.002], [4.966, 4.918, 10.741], [1.425, 6.246, 10.287], [9.919, 5.189, 6.208], [6.591, 0.253, 9.523], [2.118, 5.325, 13.59], [6.574, 5.019, 8.116], [10.076, 2.051, 8.714], [5.82, 3.424, 5.792], [1.602, 3.048, 10.044], [6.576, 10.145, 11.057], [5.436, 0.519, 11.876], [2.638, 7.11, 10.883], [6.456, 7.503, 5.435], [3.56, 1.302, 10.174], [9.971, 4.612, 9.687], [7.07, 8.876, 7.649], [4.024, 6.271, 10.859], [9.581, 2.808, 12.779], [6.324, 5.214, 9.72], [6.891, 7.801, 14.377], [3.856, 1.002, 11.772], [9.406, 9.52, 10.656], [3.097, 2.569, 7.825], [2.08, 8.963, 5.629], [1.762, 10.338, 6.46], [2.645, 7.499, 6.111], [8.332, 1.097, 7.109], [2.472, 10.2, 7.903], [7.482, 9.965, 5.289], [10.321, 6.966, 8.159], [2.664, 8.522, 10.091], [4.007, 6.961, 5.421], [0.485, 5.757, 9.093], [3.502, 2.327, 12.624], [2.395, 1.121, 5.705], [9.527, 10.081, 9.111], [4.119, 3.825, 9.934], [0.201, 0.15, 6.789], [9.241, 6.435, 7.038], [7.943, 5.784, 7.729], [10.48, 3.044, 9.899], [3.154, 8.936, 8.637], [2.178, 7.754, 12.328], [3.069, 2.671, 9.452], [5.884, 4.93, 5.137], [5.312, 4.292, 21.74], [5.314, 7.793, 21.734], [7.84, 0.799, 21.934], [8.93, 7.495, 19.974], [7.837, 7.797, 21.931], [4.056, 0.792, 23.318], [2.555, 1.664, 19.286], [9.305, 4.295, 23.329], [2.586, 7.789, 21.924], [1.067, 9.114, 13.965], [5.895, 6.615, 17.681], [0.065, 0.805, 21.736], [8.387, 4.478, 18.383], [0.758, 4.633, 18.185], [4.057, 4.29, 23.323], [4.333, 7.256, 16.476], [10.355, 0.402, 19.292], [5.346, 2.544, 23.697], [7.4, 6.724, 13.251], [0.061, 4.293, 21.746], [9.306, 7.796, 23.318], [7.664, 5.922, 17.154], [4.988, 3.909, 19.531], [2.906, 2.538, 23.752], [1.102, 2.64, 20.174], [2.823, 0.888, 15.862], [0.097, 9.547, 23.68], [1.176, 1.391, 17.801], [1.474, 9.543, 22.213], [0.064, 7.791, 21.736], [2.59, 0.796, 21.927], [2.907, 9.54, 23.738], [10.148, 6.021, 20.1], [10.086, 4.071, 19.582], [4.395, 2.012, 16.425], [4.264, 5.79, 19.707], [8.156, 6.051, 23.751], [9.309, 0.796, 23.321], [5.316, 0.803, 21.738], [1.47, 2.543, 22.226], [0.253, 6.977, 15.506], [5.345, 9.544, 23.685], [3.306, 3.274, 18.075], [6.722, 6.045, 22.223], [2.111, 4.312, 16.87], [7.837, 4.296, 21.943], [2.955, 8.479, 15.685], [2.907, 6.045, 23.749], [5.285, 7.47, 19.56], [6.724, 9.547, 22.221], [3.642, 3.515, 15.352], [0.297, 9.614, 17.468], [5.745, 0.774, 19.53], [9.302, 10.103, 15.222], [4.054, 7.79, 23.313], [1.469, 6.04, 22.225], [8.158, 9.546, 23.749], [1.862, 7.19, 14.485], [0.096, 6.047, 23.697], [6.722, 2.546, 22.228], [1.751, 10.255, 19.762], [9.258, 4.374, 12.975], [5.76, 3.215, 17.739], [6.611, 2.605, 20.098], [7.052, 6.485, 20.051], [8.93, 7.387, 17.946], [7.862, 7.52, 15.684], [6.199, 9.394, 20.08], [8.158, 2.545, 23.757], [5.345, 6.044, 23.69], [0.098, 2.542, 23.7], [2.586, 4.292, 21.94], [6.038, 1.451, 15.485], [7.298, 4.468, 13.675], [2.251, 3.405, 13.838], [7.371, 4.628, 15.752], [7.765, 2.545, 17.652], [7.669, 0.688, 14.657], [0.393, 1.251, 15.727], [9.682, 8.434, 16.275], [2.857, 6.016, 16.168], [9.246, 9.439, 19.884], [7.075, 0.73, 18.126], [7.378, 6.904, 11.144], [4.04, 8.36, 18.172], [8.811, 1.926, 16.069], [9.287, 2.139, 19.047], [4.086, 2.369, 20.305], [2.827, 10.331, 12.258], [6.943, 9.371, 14.034], [4.151, 0.674, 18.205], [1.064, 3.326, 15.586], [5.412, 7.318, 14.841], [2.525, 9.808, 17.352]]}, "notes_on_the_results": {"known_limit": "Where our DFT code holds a lanthanide's 4f shell in the core, it uses pslibrary's PAW files with an added f projector. That projector was set by agreement with VASP, so a repeat in VASP isn't wholly independent. "}, "run_times": ["melt and quench of 2 cells with the learned potential PET-MAD, 64 runs (166 atoms): 2,627 to 6,850 s each on 4 vCPUs (AMD EPYC, Intel Xeon).", "r²SCAN relaxation in our DFT code, 128 runs (166 atoms): 137 to 1,995 s each on 16 vCPUs (AMD EPYC, Intel Xeon).", "HSE06 single point in our DFT code, 4 runs (166 atoms): 693 to 1,357 s each on 16 vCPUs (AMD EPYC, Intel Xeon)."]}